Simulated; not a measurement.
{"formula": "C11H17Cl3O4", "space_group": "P2_1", "property": "spin–orbit splittings at the band edges", "method": {"name": "r²SCAN with spin–orbit coupling", "program": "dft", "known_error": "In our tests on 11 semiconductors with no atom heavier than tellurium, r²SCAN's split-off energies were typically 5% under the measured ones (in Carrier and Wei, arXiv:cond-mat/0403409), while its gaps are usually too narrow, and its spin splittings have had only one test against measurement (Sakano et al., arXiv:1205.3005)."}, "notes": ["The bands, and so the gap, were made self-consistent with spin–orbit coupling, with no atom moved.", "Coordinates of k are in the reciprocal axes of the conventional cell.", "The remaining notes are on the crystal's structure and ground state.", "In a crystal of molecules, the gap in r²SCAN+rVV10 was typically 35 to 45% narrower than by G₀W₀ in our tests."], "values": {"r²SCAN_gap_without_the_coupling_eV": 4.35, "r²SCAN_gap_with_the_coupling_eV": 4.34, "valence_top_at": "near k = (0.17, 0, −0.33)", "conduction_bottom_at": "near k = (0, 0.33, 0.5)", "valence_spin_splitting_meV": 0, "valence_spin_splitting_coefficient_α_eV_Å": "under 0.05", "conduction_spin_splitting_meV": 1}, "structure": {"cell": {"a": 10.04, "b": 6.044, "c": 11.103, "beta": 93.81}, "sites": [["C", "2a", 0.014, 0.0193, 0.2847], ["C", "2a", 0.1187, 0.7149, 0.1589], ["C", "2a", 0.1387, 0.8355, 0.0429], ["C", "2a", 0.1322, 0.8686, 0.27], ["C", "2a", 0.1596, 0.7044, 0.374], ["C", "2a", 0.212, 0.5142, 0.1899], ["C", "2a", 0.263, 0.52, 0.9775], ["C", "2a", 0.2597, 0.5468, 0.3233], ["C", "2a", 0.2889, 0.1849, 0.6187], ["C", "2a", 0.3247, 0.5, 0.1049], ["C", "2a", 0.4059, 0.2878, 0.1203], ["H", "2a", 0.0072, 0.6181, 0.7964], ["H", "2a", -0.0019, 0.6181, 0.5419], ["H", "2a", 0.0153, 0.656, 0.1479], ["H", "2a", 0.0745, 0.4204, 0.7006], ["H", "2a", 0.0412, 0.4351, 0.381], ["H", "2a", 0.1538, 0.3617, 0.178], ["H", "2a", 0.1848, 0.3957, 0.9598], ["H", "2a", 0.2216, 0.9721, 0.2656], ["H", "2a", 0.1931, 0.1912, 0.5671], ["H", "2a", 0.1988, 0.7865, 0.4565], ["H", "2a", 0.2698, 0.392, 0.3736], ["H", "2a", 0.3362, 0.504, 0.9098], ["H", "2a", 0.3443, 0.1445, 0.0937], ["H", "2a", 0.3574, 0.6276, 0.3297], ["H", "2a", 0.3917, 0.6426, 0.1219], ["H", "2a", 0.4438, 0.2662, 0.2141], ["H", "2a", 0.4916, 0.2915, 0.0646], ["O", "2a", 0.0421, 0.1675, 0.3836], ["O", "2a", 0.0381, 0.5952, 0.4007], ["O", "2a", 0.0959, 0.0209, 0.0226], ["O", "2a", 0.2059, 0.7379, 0.9569], ["Cl", "2a", 0.2682, 0.0357, 0.7525], ["Cl", "2a", 0.3402, 0.4621, 0.6505], ["Cl", "2a", 0.4049, 0.0532, 0.5287]], "relaxed_in": "r²SCAN+rVV10", "starting_structure": "a measured one from the Crystallography Open Database"}, "ground_state": {"method": "r²SCAN+rVV10", "program": "dft", "energy_above_hull_meV_per_atom": 195, "magnetic_order": "none"}, "notes_on_the_results": {"notes": ["Without the coupling, neither edge is a threefold level that lies clear of the other bands, so no split-off energy is given.", "Spins at the valence edge: the band's two branches lie within 1 meV of each other. Near the zone-boundary point k = (0, 0, 0.5) they have no splitting that is linear in k, or one with a coefficient under 0.05 eV Å.", "Spins at the conduction edge: the band's two branches lie within 1 meV of each other. The edge lies 0.173 Å⁻¹ from the zone-boundary point k = (0, 0.5, 0.5), where time reversal makes them meet, and 55 meV lower than the band there. That is more than the splitting, so the edge has been moved by something else, and no linear coefficient describes it.", "The remaining notes are on the crystal's structure and ground state.", "Its volume ends 6% smaller than in the measured structure from which it began. The calculation leaves out thermal and zero-point expansion."]}, "run_times": {"this_property": ["r²SCAN single point, 2 runs (70 atoms): 15 s (16 k-points) and 42 s (60 k-points) on 16 vCPUs (Intel Xeon).", "r²SCAN single point with band energies, 3 runs (70 atoms, 16 k-points): from 15 s (bands at 15 k-points) to 76 s (bands at 45 k-points) on 16 vCPUs, summing to 2.3 min.", "r²SCAN+SOC single point with band energies (70 atoms, 16 k-points, with a search for the band edges over many further k-points): 4.5 min on 16 vCPUs (Intel Xeon).", "Together these used 2.1 vCPU-hours."]}}